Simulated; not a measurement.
{"what": "Modifying a surface, as before an etch: added H, on bare Al(110)", "coverage": "6 H atoms in the cell, which is 6.7 per nm², or 3/4 for each (1×1) cell of the unreconstructed face", "series": "The coverage changes, through 1, 2, 4, 6, 8, 12, 16 and 24 in the cell.", "method": "Plane-wave PAW DFT in our DFT code, with a smooth cutoff centred on 570 eV, a shifted 3×4 mesh, a dipole correction, and Gaussian smearing of 0.2 eV, extrapolated to zero. Slabs and gases were relaxed in r²SCAN+rVV10. RPBE and rev-vdW-DF2 are single points on the r²SCAN+rVV10 structures and lattice, and of those only rev-vdW-DF2 has dispersion. The cell keeps the untreated lattice, so a modified layer can be strained. Energies have no zero-point, thermal or spin–orbit terms, and none is a barrier. Each slab's energy had a search for lower electronic states, spin-polarised ones included. Each gas is the lowest of a few shapes, in each functional's own lowest spin, which needn't be the measured ground state.", "starting_surface": "Al₆₄, over 90.0 Å². The slab was cut from the bulk crystal, with 8 atomic layers. The lowest 3 are held at the bulk's places.", "search": "Basin hopping with short anneals, on the learned potentials PET-MAD-XS and PET-MAD-S (1.6), which have no spin, tried 7,111 structures, with the added atoms on the surface, in its bonds and beneath it. From the lowest, 400 more were tried on another learned potential. The lowest structures with other added elements were also tried here, first on a learned potential. The surface's own atoms could move, but none was added or lost. A structure didn't count if a molecule had come off (but for a hydride that hydrogen bonds hold), if two like added atoms had bonded, if one lay among the held atoms, or if it stood over 6 Å above the starting top. DFT calculated 20 of them and relaxed 16, with PET-MAD-S choosing the optimiser's steps. DFT ranked them without spin, apart from the few that had a search for lower states. The lowest in this cell needn't be the real surface's form, nor one that it can reach.", "known_errors": "This kind's check against measurements passed for structures, and missed for energies and levels. In r²SCAN+rVV10, 25 bond lengths of adatoms on metals, Si and Ge were off by a mean 1.3% (0.03 Å), and the commonest site was right in all 30 layers, though for I on Ni(100) the lowest structure was a rebuilt one, and not the measured overlayer. It overbound H, O, Cl and I on metals by a mean 12% of the bond to the free atom (0.41 eV in 14 cases, against a mark of 8%), and by 28% in the four with a halogen. On those 14, rev-vdW-DF2 erred by 12% and RPBE by 5%. They take the lowest calculated coverage, which can be below the measured one. In r²SCAN+rVV10, eight changes of a work function, ionisation energy or electron affinity were off by a mean 38% (0.51 eV, against a mark of 25%), and 11 of 12 measured signs were right. The largest error was 87% (2.6 eV), for O on diamond, where the search found a rebuilt layer that the real surface needn't have. Against nine measured enthalpies of reactions among main-group gases, the bare electronic energies were off by a mean 2% (0.16 eV) in r²SCAN+rVV10, 8% in RPBE, 5% in rev-vdW-DF2 and 2% in HSE06. Against four of tungsten's fluorides, which also lack spin–orbit coupling, r²SCAN+rVV10 overbound by a mean 7% (0.9 eV). Removal energies haven't been checked against measurements, and aren't etch rates. They can jump by several eV between coverages, with how well the hole heals. Of about 1,600 whose remaining atoms another calculation also reached, a fifth were over 10% lower with the rest in its lowest known form. RPBE's removal energies can be far below the others'. In one test each on Si, TiN and HfO₂, relaxing the slabs in RPBE at its own volume raised them by 1, 5 and 19% (up to 0.65 eV), which closed under a fifth of that difference. A second search, twice as hard and from another seed, ended over 0.05 eV a cell above or below the first in 3 of 78 plain overlayers, and in 33 of 76 rebuilt layers. Those 33 differed by a median 3% of the mean reaction energy (0.04 eV), and four by over 10%. On the same structures and one k-point, VASP differed from our DFT code by a mean 0.7% in both 173 reaction energies (0.01 eV) and 100 removal energies (0.03 eV). Lower structures can still have been missed. A rebuilt layer's shift of levels depends on the structure that its search ended in, which all the methods share. In 76 such layers a second search moved it by a mean 22% (0.24 eV) in r²SCAN+rVV10, and by up to 2 eV, with a change of sign. It moved 78 plain overlayers' shifts by a mean 4%, and seven of those by 0.05 to 0.5 eV.", "lowest_structure_in_r²SCAN+rVV10": "Back bonds broken in the cell: 6. Added atoms that lie beneath a neighbour: 0. Atoms other than H, N, O, S and halogens that lie over 1.2 Å from the starting places that they best match: 1 Al (up to 5.0 Å; 1 lifted by over 1.5 Å, and at most 1.8). New bonds among the surface's own atoms: 2 Al–Al.", "reaction_energies_eV (negative is downhill)": [{"reaction": "1/2 H₂(g) → H(surface)", "mean_from_the_starting_surface": {"r²SCAN+rVV10": -0.03, "RPBE": 0.09, "rev-vdW-DF2": 0.0}, "methods_on_its_sign": "too near zero to tell", "mean_from_4_to_6_in_the_cell": {"r²SCAN+rVV10": -0.1, "RPBE": 0.05, "rev-vdW-DF2": -0.06}}, {"reaction": "H(g) → H(surface)", "mean_from_the_starting_surface": {"r²SCAN+rVV10": -2.37, "RPBE": -2.19, "rev-vdW-DF2": -2.43}, "methods_on_its_sign": "they agree"}], "taking_off_an_atom": {"about": "The energy to take one atom of the surface into the gas, alone or with ligands from within 5 Å. PET-MAD-S ranked up to 12 unlike atoms that have enough within that reach, mostly with only their own and the nearest others, and DFT relaxed what the easiest of those left behind. That had no further search, so each value is an upper bound on its reaction's energy in this cell. A lone atom was taken from a modified site. Bonds and moves are net changes, since a like atom can drop into the hole. Only these products were tried.", "from_this_surface": [{"leaves_as": "AlH(g)", "its_unpaired_electrons_in_r²SCAN+rVV10": 0, "energy_eV": {"r²SCAN+rVV10": 3.14, "RPBE": 2.41, "rev-vdW-DF2": 2.7}, "methods_on_the_sign": "they agree", "bonds_cut": {"Al–Al": 6, "Al–H": 2}, "its_ligands": "It had none of its 1 ligand, and took 1 from other atoms.", "atoms_tried": 12, "largest_move_of_the_rest_Å": 0.74}, {"leaves_as": "AlH₃(g)", "its_unpaired_electrons_in_r²SCAN+rVV10": 0, "energy_eV": {"r²SCAN+rVV10": 1.88, "RPBE": 1.13, "rev-vdW-DF2": 1.62}, "methods_on_the_sign": "they agree", "bonds_cut": {"Al–Al": 6, "Al–H": 6}, "its_ligands": "It had none of its 3 ligands, and took 3 from other atoms.", "atoms_tried": 11, "largest_move_of_the_rest_Å": 0.81}], "from_the_starting_surface": [{"leaves_as": "Al(g)", "its_unpaired_electrons_in_r²SCAN+rVV10": 1, "energy_eV": {"r²SCAN+rVV10": 3.92, "RPBE": 3.27, "rev-vdW-DF2": 3.48}, "methods_on_the_sign": "they agree", "bonds_cut": {"Al–Al": 7}, "atoms_tried": 3, "largest_move_of_the_rest_Å": 0.09}]}, "the_modified_layer": {"about": "All in r²SCAN+rVV10, as means over each group. For the surface's own atoms, two numbers are the values before and after the modification. Bonds are judged by distance. A back bond joins two of the starting surface's atoms, other than H and terminal groups, and counts as broken once it's 25% longer or another atom has gone into it. ICOHP (more negative for a stronger covalent bond, and not a bond energy) and the bond order ICOBI come from our DFT code's own, still provisional projection, and compare only between bonds of the same elements. Bader's charges are left out where their basins are in doubt. Löwdin's depend on the projection, and show only trends.", "added_atoms": [{"atoms": "5 H, bonded to 2 Al", "height_over_those_Å": 0.7, "Bader_charge_e": -0.85, "Löwdin_charge_e": -0.16, "H–Al": {"length_Å": 1.746, "range_Å": [1.69, 1.79], "ICOHP_eV": -3.21, "ICOBI": 0.41}}, {"atoms": "1 H, bonded to 1 Al", "height_over_those_Å": 1.59, "Bader_charge_e": -0.7, "Löwdin_charge_e": -0.17, "H–Al": {"length_Å": 1.585, "ICOHP_eV": -5.7, "ICOBI": 0.85}}], "lowest_and_highest_added_atom_over_the_starting_top_Å": [0.28, 3.41], "mean_distance_to_the_nearest_like_added_atom_Å": {"H": 2.48}, "the_surface's_atoms": [{"atoms": "4 Al, bonded to 1 H of the added atoms", "rise_Å": 0.04, "Bader_charge_e": [-0.03, 0.51], "change_of_Löwdin_charge_e": 0.12, "back_bonds_an_atom": {"before": 8.0, "kept": 7.8, "broken": 0.2, "new": {"Al": 0.5}}, "kept_back_bonds": {"to": "Al", "length_Å": [2.799, 2.826], "ICOHP_eV": [-2.07, -1.93], "ICOBI": [0.334, 0.296]}}, {"atoms": "1 Al, bonded to 2 H of the added atoms", "rise_Å": -0.02, "Bader_charge_e": [-0.07, 0.95], "change_of_Löwdin_charge_e": 0.23, "back_bonds_an_atom": {"before": 7.0, "kept": 7.0}, "kept_back_bonds": {"to": "Al", "length_Å": [2.789, 2.815], "ICOHP_eV": [-2.21, -1.8], "ICOBI": [0.37, 0.279]}}, {"atoms": "1 lifted Al, bonded to 5 H of the added atoms", "rise_Å": 1.82, "Bader_charge_e": [-0.07, 2.25], "change_of_Löwdin_charge_e": 0.59, "back_bonds_an_atom": {"before": 7.0, "kept": 1.0, "broken": 6.0, "new": {"Al": 2.0}}, "kept_back_bonds": {"to": "Al", "length_Å": [2.822, 2.985], "ICOHP_eV": [-2.68, -0.8], "ICOBI": [0.471, 0.158]}}], "broken_back_bonds_in_the_cell": 6}, "levels_eV": {"work_function_before_and_after": {"r²SCAN+rVV10": [4.18, 4.63], "RPBE": [4.03, 4.49], "rev-vdW-DF2": [4.26, 4.7]}, "its_change": {"r²SCAN+rVV10": 0.46, "RPBE": 0.46, "rev-vdW-DF2": 0.44}}, "other_structures": {"others_that_r²SCAN+rVV10_relaxed_to_within_0.01_to_0.2_eV_a_cell": 6, "some_with_other_sites_or_bonds (which needn't be the next lowest)": [{"r²SCAN+rVV10_energy_above_this_one_eV_a_cell": 0.2, "added_atoms": "3 H bonded to 1 Al; 3 H bonded to 2 Al. Broken bonds of the surface's own: 6. New ones: 4."}, {"r²SCAN+rVV10_energy_above_this_one_eV_a_cell": 0.47, "added_atoms": "6 H bonded to 1 Al. Broken bonds of the surface's own: 0."}]}, "structure": {"about": "Relaxed in r²SCAN+rVV10, in Cartesian Å, and without its 40 deepest atoms.", "cell": [[11.281, 0.0, 0.0], [0.0, 7.977, 0.0], [0.0, 0.0, 29.0]], "added": ["H 4.22 2.01 15.22", "H 2.99 0.70 13.40", "H 2.99 3.28 13.39", "H 5.42 0.71 13.38", "H 5.46 3.24 13.36", "H 6.93 4.94 12.10"], "others": ["Al 4.20 2.00 13.64", "Al 2.69 0.09 11.84", "Al 2.72 3.89 11.82", "Al 5.70 0.13 11.81", "Al 5.60 3.88 11.80", "Al 11.21 0.02 11.77", "Al 11.27 3.99 11.76", "Al 8.48 0.04 11.75", "Al 4.18 6.01 10.70", "Al 7.06 5.95 10.62", "Al 1.40 5.99 10.50", "Al 9.85 5.95 10.49", "Al 9.83 2.06 10.47", "Al 4.17 1.97 10.45", "Al 7.09 2.02 10.41", "Al 1.34 2.00 10.40", "Al 8.45 4.02 9.06", "Al 5.65 4.05 9.03", "Al 11.24 7.97 9.02", "Al 5.66 7.96 9.02", "Al 2.80 7.96 9.01", "Al 2.81 4.02 8.99", "Al 11.28 4.01 8.99", "Al 8.46 7.97 8.98"]}, "run_times": ["r²SCAN+rVV10 relaxation of the starting surface in our DFT code, with other functionals' single points (64 atoms): 290 s on 16 vCPUs (AMD EPYC).", "r²SCAN+rVV10 relaxations of a gas in our DFT code, with other functionals' single points, 5 runs (1 to 4 atoms): 29 to 1,196 s each on 8 vCPUs (AMD EPYC, AMD EPYC 9755).", "relaxations with the treatment undone, on the learned potential PET-MAD-S (1.6): 22 s on 32 vCPUs (AMD EPYC).", "r²SCAN+rVV10 relaxations of the surfaces that products leave behind, in our DFT code, with other functionals' single points, 3 runs (63 to 68 atoms): 467 to 539 s each on 32 vCPUs (AMD EPYC, AMD EPYC 9755).", "basin hopping on the learned potentials PET-MAD-XS and PET-MAD-S (1.6), 2 runs (70 atoms): 804 to 970 s each on 16 vCPUs (AMD EPYC).", "random changes to structures, with no calculation, 2 runs: 5 to 7 s each on 4 vCPUs (AMD EPYC, Intel Xeon).", "relaxations with a learned potential, and not DFT, 3 runs (70 atoms): 2 to 33 s each on one shared H100.", "r²SCAN+rVV10 relaxations of a coverage's candidates in our DFT code, with other functionals' single points (70 atoms): 2,059 s on 32 vCPUs (AMD EPYC)."]}